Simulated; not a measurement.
{"formula": "ScHfCu2Ge2", "space_group": "P3m1", "property": "plasma frequency and Fermi velocity", "method": {"name": "r²SCAN", "program": "The DFT code and BoltzTraP2 26.3.1", "known_error": "In our tests on 28 metals, its plasma frequencies missed the measured ones by 13% in the median and were mostly too high, most of all in the magnets Fe and FeSn, at 1.7 and 2.6 times the measured."}, "notes": ["BoltzTraP2 interpolated the bands from 244 irreducible k-points. The sums over the Fermi surface are at 300 K, without spin–orbit coupling. The plasma frequency is Drude's, unscreened. All electrons are taken to have one mean free path λ, which isn't calculated. Correlations that make electrons heavier are left out."], "structure": {"cell": {"a": 4.155, "c": 6.443}, "sites": [["Sc", "1a", 0, 0, 0], ["Hf", "1a", 0, 0, 0.4994], ["Cu", "1b", "1/3", "2/3", 0.3091], ["Cu", "1c", "2/3", "1/3", 0.7973], ["Ge", "1b", "1/3", "2/3", 0.7318], ["Ge", "1c", "2/3", "1/3", 0.2301]], "relaxed_in": "r²SCAN", "starting_structure": "a calculated one from the Open Quantum Materials Database"}, "values": {"plasma_frequency_eV": 3.08, "rms_fermi_velocity_1e5_m_per_s": 3.88, "resistivity_times_mean_free_path_1e-16_ohm_m2": 20.8, "lowest_plasma_frequency_eV": 2.51, "highest_plasma_frequency_eV": 3.32, "resistivity_times_mean_free_path_along_best_axis_1e-16_ohm_m2": 18.5, "resistivity_times_mean_free_path_along_worst_axis_1e-16_ohm_m2": 27.7}, "ground_state": {"method": "r²SCAN", "program": "dft", "energy_above_hull_meV_per_atom": 50, "magnetic_order": "none"}, "notes_on_the_results": {"notes": ["The plasma frequency is 3.32 eV in the ab plane and 2.51 along c, with a root mean square of 3.08. On their own k-mesh, these sums have 0.39 states per eV and atom at the Fermi level.", "The resistivity times λ is 18.5 × 10⁻¹⁶ Ω m² in the ab plane and 27.7 along c, with a harmonic mean of 20.8."]}, "run_times": {"this_property": ["r²SCAN single point with band energies, 3 runs (6 atoms, 450 k-points): from 14 s (bands at 94 k-points) to 39 s (bands at 320 k-points) on 4 vCPUs (AMD EPYC), summing to 77 s.", "BoltzTraP2, band interpolation and Boltzmann transport, 2 runs (6 atoms, 4 bands): 3 s (94 irreducible k-points) and 4 s (244 irreducible k-points) on 4 vCPUs (Intel Xeon).", "Together these used 5.6 vCPU-minutes."]}}